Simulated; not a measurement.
{"formula": "RbTlMnBr6", "space_group": "P-31c", "property": "relaxed structure and formation energy", "method": {"name": "r²SCAN+U+rVV10 (U = 1.7 eV on Mn)", "program": "our DFT code", "known_error": "On oxides and halides with a U in our tests, it missed measured formation enthalpies by 0.03 eV per atom and volumes by 2% on average. Its competing phases and elements may have used any of our builds. Put on one zero, their energies agreed within 0.13 meV per atom in nine of ten, but about one magnetic run in fifty ended in another state."}, "notes": ["A learned potential took the relaxation's first steps, and DFT finished it. No distortion of lower symmetry was looked for, except any that an order of spins or orbitals brings, so the crystal may be unstable against one.", "The values with spin–orbit coupling rest on a further run, with no atom moved and the spins started along c. All the others leave it out. In our tests on six compounds, our DFT code and VASP differed by 0.01 eV per atom on average in the coupling's effect on the formation energy.", "The hull is built from a list of measured and predicted phases of these elements, in the same method. Most of those were relaxed by a learned potential and then loosely by DFT, which in a few left the potential's cell as it was.", "The energies of the metals with a U, and of O₂, F₂ and Cl₂, each have a shift that is fitted to measured formation enthalpies.", "The formation energy is relative to bcc Rb, hcp Tl, Mn's fitted energy and solid Br₂.", "Our list of phases has no other structure of this formula, so none was compared.", "In our tests on five chlorides and bromides, the gap in r²SCAN with a U was up to 1.5 eV too narrow.", "r²SCAN+U+rVV10 can choose the wrong magnetic order, or give one to a crystal that really has none."], "values": {"formation_energy_eV_per_atom": -0.957, "energy_above_hull_meV_per_atom": 186, "band_gap_eV": 0.49, "gap_is_direct": false, "least_direct_gap_eV": 0.52, "density_g_per_cm3": 4.36, "volume_Å3_per_atom": 34.91, "magnetic_order": "ferromagnetic", "kind_of_order_is_decided_in_this_method": true, "net_moment_μB_per_formula_unit": 3.0, "formation_energy_with_spin_orbit_eV_per_atom": -0.937, "band_gap_with_spin_orbit_eV": 0.48, "dimensions_of_bonding": 3, "is_polar": false, "nearest_neighbours_Å": {"Mn–Br": 2.48, "Tl–Br": 3.33, "Rb–Br": 3.36}, "neighbours": {"Rb": "6 Br at 3.36 Å", "Tl": "6 Br at 3.33 Å", "Mn": "6 Br at 2.48 Å [MnBr₆ octahedron]", "Br": "1 Mn at 2.48 Å, 1 Tl at 3.33 Å and 1 Rb at 3.36 Å"}, "lowest_mixture_of_other_formulas": [{"formula": "Rb3Tl2Br9", "space_group": "P2_1/c", "share_of_atoms": 0.518, "formation_energy_eV_per_atom": -1.229, "structure_is_by_analogy": true}, {"formula": "MnBr2", "space_group": "P-3m1", "share_of_atoms": 0.333, "formation_energy_eV_per_atom": -1.259, "structure_is_from": "the Materials Project"}, {"formula": "TlBr3", "space_group": "C2/m", "share_of_atoms": 0.148, "formation_energy_eV_per_atom": -0.577, "structure_is_by_analogy": true}], "energy_above_that_mixture_meV_per_atom": 186}, "structure": {"cell": {"a": 7.985, "c": 11.379}, "sites": [["Rb", "2b", 0, 0, 0], ["Tl", "2c", "1/3", "2/3", 0.25], ["Mn", "2d", "2/3", "1/3", 0.25], ["Br", "12i", 0.0775, 0.4146, 0.6246]], "relaxed_in": "r²SCAN+U+rVV10 (U = 1.7 eV on Mn)", "before_relaxation": {"source": "a calculated one from the Alexandria database", "space_group": "P-31c", "cell": {"a": 7.906, "c": 12.88}, "sites": [["Rb", "2b", 0, 0, 0], ["Tl", "2c", "1/3", "2/3", 0.25], ["Mn", "2d", "2/3", "1/3", 0.25], ["Br", "12i", 0.0776, 0.4154, 0.6383]]}}, "notes_on_the_results": {"notes": ["Through its 6 Br, Tl shares edges with 3 Mn. Through its 6 Br, Mn shares edges with 3 Tl. That count leaves out Rb.", "Occupations of the d shells' natural orbitals, out of 1 for each spin, with U = 1.7 eV on Mn: Mn, majority 1.00 × 3, 0.75 × 2 and minority 0.27 × 2, 0.07 × 3.", "The band gap is indirect, from Γ to a point near k = (0.65, −0.31, 0.08). Both edges of the gap belong to the majority spin. The least direct gap within one spin lies at Γ. Here k is in the reciprocal axes of the conventional cell.", "Spin–orbit coupling changes the gap by at most a third, and on average narrows the direct gaps by under a third of the least one, so the bands are taken not to be inverted by it."]}, "run_times": {"relaxation_and_ground_state": ["The learned potential PET-OMat, first guess at the structure, which DFT may not use (18 atoms): 9 s on 4 vCPUs (AMD EPYC).", "Our DFT code, r²SCAN+U+rVV10 single point (18 atoms, 18 k-points, spin-polarised): 27 s on 4 vCPUs (Intel Xeon).", "Our DFT code, r²SCAN+U+rVV10 single point, 10 runs (spin-polarised): from 7 s (18 atoms, 48 k-points, light settings) to 53 s (36 atoms, 32 k-points, light settings) on 16 vCPUs (Intel Xeon), summing to 3.8 min.", "Our DFT code, r²SCAN+U+rVV10 relaxation, 5 runs (spin-polarised): from 12 s (18 atoms, 48 k-points, 2 steps) to 1.7 min (36 atoms, 48 k-points, 4 steps) on 16 vCPUs (Intel Xeon), summing to 3.3 min.", "Our DFT code, r²SCAN+U+rVV10 single point with band energies, 4 runs (18 atoms, spin-polarised): from 12 s (24 k-points, bands at 16 k-points) to 41 s (96 k-points, bands at 53 k-points) on 16 vCPUs (Intel Xeon), summing to 1.9 min.", "Our DFT code, r²SCAN+U+rVV10+SOC single point with band energies, 2 runs (18 atoms, 24 k-points): 53 s (bands at 16 k-points) and 57 s (with a search for the band edges over many further k-points) on 16 vCPUs (Intel Xeon).", "Together these used 2.9 vCPU-hours."]}}